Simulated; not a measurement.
{"material": "amorphous SiO₂/largely crystalline HfO₂ with an oxide layer of 75% Li and 25% W", "family": "dipole layers between amorphous silica and largely crystalline hafnia", "design": {"dopant": "Li", "codopant": "W", "share": 25}, "added_cations_1e14_per_cm2": {"Li": 5.44, "W": 1.81}, "method": "Learned potentials made this structure. NEP89 quenched the two films, and PET-MAD relaxed them, and then, with every mass set to 25 u, melted the middle of the stack at 5000 K, held it at 3200 K for 4.5 ps, cooled it to 1400 K in 9 ps and then to 100 K, and relaxed it. r²SCAN at 500 eV (PAW, Γ point, dipole correction) then relaxed it for up to 12 steps, towards 0.12 eV/Å. Atoms tagged 0 stayed where the potentials put them, and those tagged 2 moved as one body. The undoped stacks' and crystalline oxides' values were calculated beforehand in the DFT code, with the same PAW files. A threshold shift is the vacuum step of a blank, which is the same stack with a layer of HfO₂, less this stack's.", "check_against_measurements": "This method missed its check: for six elements, differences between mean shifts were 0.32 V off, where 0.25 was allowed and predicting no change gives 0.44. That supports a large change's direction, and not its size. The other quantities are unchecked. No measured shift was compared for Li. No measured shift was compared for W.", "limits": "There is no silicon channel, gate metal or fixed charge, and the layer was put at the interface by hand. The potentials have no explicit long-range electrostatics. PET-MAD's energies favour large dipoles more than r²SCAN's do, so it probably exaggerates differences between layers. The slab's free faces can set its gap. The melt's height is fixed by an assumed volume for each oxide, which the added thickness mostly repeats.", "note": "This is one small glass. Its step scatters from glass to glass by 0.6 to 1.2 V, depending on the layer, so only the mean of many is a prediction. A state's shares are as the DFT code divides it among the atoms, and another division would give other shares.", "zero_of_the_shifts": "The blank only adds HfO₂ to HfO₂, which should shift nothing, yet its vacuum step lies 0.26 ± 0.05 V from that of the stack with no layer, for an unknown cause. So the zero of these shifts is unsure by about that much, and those from the blank were mostly more negative than the measured ones.", "threshold_shift_of_all_cells_V": {"mean": -0.741, "standard_error": 0.079, "cells": 127, "mean_from_the_stack_with_no_layer": -0.474}, "r2SCAN": {"vacuum_step_hafnia_less_silica_eV": -1.097, "slab_gap_eV": 3.472, "highest_filled_state_shares": {"O": 0.95, "Si": 0.0, "Hf": 0.05, "Li": 0.0, "W": 0.0}, "lowest_empty_state_shares": {"O": 0.41, "Si": 0.0, "Hf": 0.08, "Li": 0.0, "W": 0.5}, "threshold_shift_V": -0.593, "largest_force_left_eV_per_angstrom": 0.041, "dopants": {"Li": {"effective_coordination_number": 3.42, "oxygen_bond_angstrom": 1.989, "share_of_its_oxygens_on_Si": 0.14, "share_of_its_oxygens_on_Hf": 0.81}, "W": {"effective_coordination_number": 3.96, "oxygen_bond_angstrom": 1.79, "share_of_its_oxygens_on_Si": 0.0, "share_of_its_oxygens_on_Hf": 0.75}}, "Si_O_Si_bridges": 46, "oxygens_on_one_Si": 4, "O_O_bonds": 0}, "structure_from_the_learned_potentials": {"cell_angstrom": [10.5, 10.5, 28.0], "elements": "O O O O O O O O O Si O O Si Si O Si Si Si O O O O O O O Si O O O O O Si O O O O O O O O O O Si Si Si O Si O O O Si O O O Si Si O O Si Si Si O Si O Si Si O O Si O Si Si O Hf O O O O O O O Hf Hf O O O Hf Hf O Hf O O O Hf Hf O Hf O O O Hf O O O O O O Hf O O O O Hf O O Hf O Hf Hf O O O O Hf O Hf O O O O O Hf O Hf Hf O Hf Hf O Hf O Hf O O Li Li O O O W O Li Li O O Li W O Li O O", "tags": "10010001001010111010110111011000110111100011001000000010111011111011000022212112122111212112221111111212121121222111112212211211122222122122212211111111111111111", "positions_angstrom": [[2.045, 2.313, 10.105], [7.977, 2.748, 6.705], [0.426, 9.484, 7.287], [2.724, 8.36, 11.921], [2.584, 2.646, 5.578], [4.185, 0.449, 6.039], [9.515, 9.741, 5.101], [1.635, 5.899, 9.732], [2.039, 4.202, 7.604], [7.746, 1.691, 7.901], [9.471, 0.704, 17.737], [6.371, 1.012, 7.444], [2.559, 0.978, 9.337], [0.568, 9.525, 5.661], [5.441, 4.505, 12.632], [5.279, 4.96, 9.448], [0.765, 5.285, 10.945], [9.56, 9.828, 8.075], [6.532, 10.441, 10.064], [1.297, 8.131, 5.164], [8.494, 6.203, 9.938], [4.141, 0.668, 9.48], [8.597, 4.931, 5.464], [8.471, 8.286, 11.617], [7.655, 2.182, 9.44], [1.058, 2.968, 11.198], [0.085, 3.268, 6.076], [7.557, 6.048, 12.41], [5.688, 6.074, 10.537], [8.351, 9.051, 7.32], [9.152, 0.88, 7.905], [5.559, 10.349, 6.697], [4.053, 2.324, 12.412], [10.275, 6.29, 11.747], [2.138, 6.81, 7.339], [1.888, 10.284, 10.243], [9.682, 9.375, 9.596], [6.576, 2.158, 11.746], [1.788, 4.346, 11.91], [9.245, 4.48, 8.047], [2.243, 1.184, 7.73], [7.773, 6.522, 7.415], [8.708, 6.699, 11.453], [4.362, 8.503, 11.978], [9.147, 3.828, 6.539], [1.614, 5.299, 5.281], [5.254, 3.104, 11.732], [8.038, 7.598, 5.078], [1.598, 0.23, 5.328], [6.657, 4.666, 8.674], [1.607, 3.85, 6.086], [4.051, 5.562, 8.597], [10.165, 6.702, 6.444], [6.602, 9.758, 5.557], [7.333, 1.2, 10.69], [1.216, 6.734, 6.004], [10.464, 3.937, 10.45], [4.794, 9.854, 12.723], [5.14, 9.874, 9.463], [2.69, 1.112, 6.16], [5.951, 5.978, 12.115], [2.649, 7.091, 17.558], [9.351, 9.562, 11.16], [4.739, 8.631, 10.397], [1.788, 9.68, 11.771], [8.066, 5.465, 8.595], [4.864, 3.599, 10.231], [8.603, 0.481, 11.416], [8.619, 6.443, 6.042], [5.19, 9.317, 7.929], [2.451, 5.576, 8.352], [8.099, 9.102, 5.708], [5.536, 3.974, 21.105], [4.066, 7.475, 22.492], [2.771, 2.228, 22.867], [1.8, 0.673, 17.101], [5.213, 9.224, 22.918], [4.162, 9.527, 18.325], [9.574, 6.068, 18.265], [8.066, 3.976, 20.915], [5.074, 7.206, 12.712], [6.653, 5.724, 21.396], [1.402, 2.228, 21.392], [1.454, 2.214, 19.256], [1.386, 5.724, 19.372], [2.596, 2.132, 14.59], [1.403, 9.226, 21.39], [0.787, 1.4, 14.137], [10.464, 2.224, 22.919], [2.774, 0.425, 18.765], [0.581, 8.238, 16.736], [2.772, 9.229, 22.865], [2.77, 5.731, 22.866], [4.066, 0.474, 22.495], [7.785, 7.254, 18.174], [1.448, 3.953, 17.22], [2.518, 4.079, 18.817], [3.091, 5.364, 15.208], [6.566, 5.817, 19.208], [4.124, 5.354, 18.843], [5.731, 9.533, 16.945], [2.816, 7.476, 20.908], [2.45, 8.037, 14.82], [5.211, 5.724, 22.917], [0.099, 2.737, 15.455], [8.02, 5.727, 22.871], [6.412, 8.659, 19.054], [5.611, 3.833, 18.825], [0.286, 3.977, 21.106], [7.654, 8.824, 16.555], [0.287, 7.477, 21.104], [10.464, 9.226, 22.918], [9.317, 7.476, 22.498], [10.455, 10.363, 15.079], [9.337, 8.546, 18.559], [4.609, 7.381, 18.869], [0.418, 5.884, 15.553], [0.318, 2.146, 17.401], [4.065, 3.974, 22.496], [8.066, 0.476, 20.913], [8.097, 3.352, 15.39], [8.022, 2.228, 22.872], [8.068, 7.475, 20.913], [4.042, 0.81, 13.866], [3.998, 2.602, 18.652], [6.654, 2.226, 21.397], [9.318, 3.426, 17.912], [6.785, 0.987, 16.814], [7.774, 5.964, 16.518], [2.816, 0.477, 20.909], [5.538, 0.476, 21.105], [9.319, 0.475, 22.496], [0.287, 0.476, 21.101], [1.401, 5.728, 21.392], [0.625, 7.535, 18.639], [5.213, 2.225, 22.922], [6.654, 9.226, 21.395], [9.417, 4.877, 16.565], [5.54, 7.475, 21.104], [9.316, 3.976, 22.499], [8.022, 9.229, 22.87], [9.52, 9.568, 16.696], [2.814, 3.976, 20.911], [10.463, 5.726, 22.92], [1.94, 3.72, 15.49], [9.36, 4.386, 19.5], [0.396, 2.04, 12.298], [1.561, 9.297, 19.283], [5.769, 3.857, 16.764], [2.068, 6.684, 15.832], [4.583, 10.26, 15.544], [8.145, 1.085, 19.034], [5.947, 5.893, 16.087], [0.21, 9.445, 12.016], [5.4, 7.455, 17.062], [3.198, 3.874, 13.291], [6.638, 2.519, 15.886], [5.721, 2.088, 14.459], [1.804, 9.575, 15.878], [6.743, 2.359, 19.327], [2.215, 0.13, 13.042]]}, "structure_after_r2SCAN": {"cell_angstrom": [10.5, 10.5, 28.0], "elements": "O O O O O O O O O Si O O Si Si O Si Si Si O O O O O O O Si O O O O O Si O O O O O O O O O O Si Si Si O Si O O O Si O O O Si Si O O Si Si Si O Si O Si Si O O Si O Si Si O Hf O O O O O O O Hf Hf O O O Hf Hf O Hf O O O Hf Hf O Hf O O O Hf O O O O O O Hf O O O O Hf O O Hf O Hf Hf O O O O Hf O Hf O O O O O Hf O Hf Hf O Hf Hf O Hf O Hf O O Li Li O O O W O Li Li O O Li W O Li O O", "tags": "10010001001010111010110111011000110111100011001000000010111011111011000022212112122111212112221111111212121121222111112212211211122222122122212211111111111111111", "positions_angstrom": [[2.019, 2.309, 10.104], [7.977, 2.748, 6.705], [0.426, 9.484, 7.287], [2.684, 8.348, 11.91], [2.584, 2.646, 5.578], [4.185, 0.449, 6.039], [9.515, 9.741, 5.101], [1.623, 5.891, 9.726], [2.039, 4.202, 7.604], [7.746, 1.691, 7.901], [9.26, 0.694, 17.704], [6.371, 1.012, 7.444], [2.536, 0.973, 9.344], [0.568, 9.525, 5.661], [5.421, 4.517, 12.634], [5.277, 4.96, 9.451], [0.748, 5.282, 10.94], [9.56, 9.828, 8.075], [6.509, 10.431, 10.058], [1.297, 8.131, 5.164], [8.491, 6.199, 9.938], [4.117, 0.66, 9.489], [8.597, 4.931, 5.464], [8.425, 8.279, 11.598], [7.639, 2.173, 9.443], [1.031, 2.966, 11.199], [0.085, 3.268, 6.076], [7.544, 6.043, 12.412], [5.687, 6.076, 10.538], [8.351, 9.051, 7.32], [9.152, 0.88, 7.905], [5.559, 10.349, 6.697], [3.974, 2.368, 12.429], [10.26, 6.293, 11.744], [2.138, 6.81, 7.339], [1.856, 10.28, 10.244], [9.66, 9.374, 9.594], [6.508, 2.144, 11.743], [1.76, 4.347, 11.908], [9.245, 4.48, 8.047], [2.243, 1.184, 7.73], [7.773, 6.522, 7.415], [8.692, 6.695, 11.453], [4.321, 8.512, 11.975], [9.147, 3.828, 6.539], [1.614, 5.299, 5.281], [5.198, 3.114, 11.749], [8.038, 7.598, 5.078], [1.598, 0.23, 5.328], [6.657, 4.666, 8.674], [1.607, 3.85, 6.086], [4.051, 5.562, 8.597], [10.165, 6.702, 6.444], [6.602, 9.758, 5.557], [7.288, 1.198, 10.692], [1.216, 6.734, 6.004], [10.443, 3.94, 10.443], [4.722, 9.875, 12.711], [5.115, 9.867, 9.466], [2.69, 1.112, 6.16], [5.935, 5.986, 12.117], [2.399, 7.074, 17.511], [9.306, 9.558, 11.154], [4.708, 8.625, 10.395], [1.742, 9.665, 11.768], [8.066, 5.465, 8.595], [4.845, 3.61, 10.238], [8.557, 0.474, 11.42], [8.619, 6.443, 6.042], [5.19, 9.317, 7.929], [2.451, 5.576, 8.352], [8.099, 9.102, 5.708], [5.283, 4.007, 21.106], [3.814, 7.508, 22.493], [2.518, 2.261, 22.868], [1.584, 0.67, 17.09], [4.96, 9.257, 22.918], [3.924, 9.536, 18.33], [9.341, 6.07, 18.298], [7.813, 4.009, 20.916], [5.054, 7.22, 12.701], [6.4, 5.757, 21.396], [1.149, 2.261, 21.393], [1.201, 2.237, 19.242], [1.148, 5.758, 19.38], [2.478, 2.094, 14.616], [1.15, 9.259, 21.391], [0.668, 1.368, 14.135], [10.211, 2.257, 22.92], [2.53, 0.424, 18.763], [0.353, 8.232, 16.718], [2.519, 9.262, 22.866], [2.517, 5.764, 22.867], [3.813, 0.507, 22.496], [7.566, 7.272, 18.186], [1.154, 4.031, 17.223], [2.255, 4.117, 18.812], [2.819, 5.331, 15.157], [6.299, 5.862, 19.21], [3.864, 5.383, 18.856], [5.525, 9.544, 16.974], [2.563, 7.509, 20.908], [2.185, 8.002, 14.768], [4.958, 5.757, 22.918], [-0.032, 2.692, 15.434], [7.768, 5.76, 22.872], [6.188, 8.69, 19.053], [5.35, 3.865, 18.83], [0.033, 4.01, 21.106], [7.428, 8.828, 16.556], [0.034, 7.51, 21.105], [10.212, 9.259, 22.918], [9.064, 7.509, 22.498], [10.27, 10.339, 15.043], [9.121, 8.563, 18.539], [4.382, 7.39, 18.87], [0.134, 5.913, 15.508], [0.092, 2.141, 17.395], [3.812, 4.007, 22.496], [7.814, 0.509, 20.914], [7.945, 3.353, 15.424], [7.77, 2.261, 22.873], [7.815, 7.508, 20.914], [3.936, 0.826, 13.866], [3.742, 2.653, 18.634], [6.401, 2.26, 21.398], [9.08, 3.41, 17.915], [6.588, 1.004, 16.867], [7.559, 5.983, 16.536], [2.563, 0.51, 20.91], [5.285, 0.509, 21.106], [9.066, 0.508, 22.497], [0.035, 0.509, 21.102], [1.149, 5.761, 21.392], [0.403, 7.555, 18.624], [4.96, 2.258, 22.923], [6.401, 9.259, 21.396], [9.204, 4.891, 16.596], [5.287, 7.508, 21.105], [9.063, 4.008, 22.5], [7.769, 9.262, 22.871], [9.3, 9.563, 16.659], [2.561, 4.01, 20.912], [10.211, 5.76, 22.921], [1.778, 3.656, 15.529], [9.117, 4.391, 19.499], [0.35, 2.043, 12.288], [1.319, 9.32, 19.279], [5.581, 3.866, 16.772], [1.803, 6.658, 15.792], [4.422, 10.276, 15.542], [7.898, 1.115, 19.005], [5.75, 5.951, 16.072], [0.164, 9.423, 12.003], [5.175, 7.468, 17.069], [3.103, 3.925, 13.356], [6.477, 2.534, 15.925], [5.59, 2.102, 14.478], [1.564, 9.536, 15.856], [6.484, 2.396, 19.328], [2.136, 0.115, 13.041]]}, "run_times": ["melt and quench of 2 cells with the learned potential PET-MAD, 64 runs (161 atoms): 2,930 to 5,419 s each on 4 vCPUs (AMD EPYC, Intel Xeon).", "r²SCAN relaxation, 127 runs (161 atoms): 95 to 744 s each on 16 vCPUs (AMD EPYC, Intel Xeon).", "HSE06 single point, 4 runs (161 atoms): 447 to 603 s each on 16 vCPUs (AMD EPYC, Intel Xeon)."]}